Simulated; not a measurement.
{"material": "amorphous La₈₅Ta₉Hf₆ oxide", "nominal_atomic_percent": {"Hf": 2.29, "La": 32.44, "O": 61.83, "Ta": 3.44}, "how_its_cells_were_made": "The learned potential PET-MAD-S 1.6 cooled 6 melts of about 100 atoms (starting temperature 3500 to 4200 K) at 79 to 730 K/ps, with its pressure corrected to DFT's, to 45% of their starting temperature, and then to 300 K in a few ps. VASP, in r²SCAN+rVV10 without spin, then relaxed each glass's atoms and volume at 0 K. Springs kept the hot anions from pairing. So fast a quench leaves more disorder than a real glass has, and the composition may really crystallise or unmix.", "cell": "Number 5 of 6. One cell's values scatter about the glass's.", "atoms_in_the_cell": {"Hf": 3, "La": 33, "O": 63, "Ta": 3}, "structure": {"method": "A learned potential's quench, last relaxed in r²SCAN+rVV10 by our DFT code.", "cubic_cell_side_angstrom": 11.968, "positions_angstrom": {"Hf": [[7.69, 6.88, 0.98], [8.55, 9.0, 3.52], [9.35, 0.21, 10.85]], "La": [[3.68, 7.16, 6.66], [4.88, 4.03, 7.88], [0.8, 3.72, 2.54], [9.49, 6.74, 9.92], [3.18, 9.75, 0.46], [4.25, 3.23, 4.71], [10.15, 3.92, 0.45], [4.92, 6.76, 10.24], [6.71, 10.15, 11.48], [10.26, 8.12, 6.58], [0.82, 8.62, 9.34], [6.37, 0.99, 1.81], [0.7, 0.22, 11.16], [0.66, 5.36, 6.46], [6.86, 0.78, 8.61], [1.95, 4.54, 9.83], [2.07, 0.42, 2.79], [11.0, 9.33, 1.17], [6.99, 3.75, 10.9], [3.93, 1.59, 10.89], [6.93, 0.53, 5.36], [10.23, 6.12, 3.63], [4.12, 10.22, 8.78], [1.13, 9.84, 5.68], [10.57, 2.3, 5.27], [6.12, 6.38, 3.98], [4.98, 9.96, 3.54], [2.28, 7.03, 3.17], [6.89, 8.97, 6.73], [8.14, 5.26, 6.92], [10.2, 0.65, 2.14], [10.6, 2.81, 9.01], [4.27, 4.41, 1.32]], "O": [[0.12, 1.62, 3.48], [7.21, 10.23, 4.49], [2.6, 10.58, 4.17], [11.42, 0.01, 5.94], [9.46, 10.52, 2.57], [1.59, 7.54, 5.38], [8.66, 5.48, 11.73], [8.59, 3.86, 4.96], [3.41, 5.92, 8.58], [9.26, 4.62, 8.92], [5.24, 0.56, 3.85], [8.11, 7.51, 4.99], [5.86, 11.06, 7.2], [5.83, 5.41, 6.13], [7.73, 8.0, 11.31], [5.94, 5.88, 0.52], [5.29, 10.86, 1.29], [10.19, 3.49, 2.83], [0.27, 11.38, 1.61], [2.92, 4.23, 6.35], [10.8, 0.4, 9.12], [3.78, 8.42, 2.26], [4.67, 9.02, 10.88], [2.41, 9.18, 7.51], [10.75, 1.62, 11.89], [0.52, 5.13, 4.16], [6.88, 8.21, 2.44], [11.86, 4.94, 10.96], [10.54, 8.54, 4.29], [11.6, 3.29, 7.02], [5.63, 2.49, 9.46], [8.08, 5.41, 2.62], [1.05, 8.02, 1.33], [6.41, 5.27, 9.19], [11.74, 6.95, 8.18], [8.3, 1.5, 3.58], [9.35, 7.75, 1.94], [5.3, 11.76, 10.13], [5.16, 8.23, 8.19], [2.71, 0.29, 0.54], [8.55, 2.0, 10.09], [1.71, 2.2, 10.13], [11.33, 7.7, 11.23], [9.22, 1.23, 7.05], [5.39, 2.5, 0.43], [5.75, 2.24, 6.48], [8.49, 7.4, 7.9], [2.92, 2.73, 2.79], [11.4, 5.64, 1.52], [10.7, 10.75, 11.34], [2.0, 6.9, 10.82], [3.87, 4.28, 10.89], [2.06, 10.39, 10.33], [8.17, 0.0, 0.48], [6.17, 3.51, 3.23], [8.97, 10.38, 6.83], [11.5, 9.95, 7.73], [5.12, 8.19, 5.16], [8.12, 2.9, 1.24], [3.99, 5.46, 3.54], [8.12, 11.1, 9.75], [10.35, 5.88, 5.94], [2.03, 5.38, 1.17]], "Ta": [[0.64, 6.49, 0.16], [10.34, 11.54, 7.39], [8.09, 3.49, 3.12]]}}, "density": {"method": "The volume that VASP's r²SCAN+rVV10 gave after the learned potential's quench.", "known_error": "It was 4% from the measured density (root mean square) in 45 oxide glasses and dense films.", "g_per_cm3": 6.46}, "thermal_conductivity": {"method": "Calculated by the harmonic theory of Allen and Feldman, in r²SCAN+rVV10 without spin, by our plane-wave PAW DFT code. That relaxed the cell's atoms again at its volume, to 0.003 eV/Å, and found its force constants by perturbation theory, at 500 eV and Γ. They were interpolated to 4×4×4 wavevectors, with the long-ranged forces of the Born charges. A mode's diffusivity sums its couplings to the others by the heat flux, and we gave that sum's delta function a Gaussian's standard deviation of 0.82 meV, which is four spacings of the lower half of the modes. The modes have Bose–Einstein statistics, and the structure is frozen at every temperature. Anharmonicity, the long free paths of sound waves, any electrons' heat and a film's interfaces are left out.", "known_error": "It usually reads low, and it failed its check on films. For about 55 bulk oxide glasses at room temperature, it gave a median 0.8 of the measured value, and 0.65 to 1.1 for eight in ten. About a quarter of those were measured as diffusivities, which we multiplied by our own heat capacities. For 19 oxide and nitride films the median was 0.8 too, but that range was 0.5 to 1.6, and it predicted the changes between one laboratory's films no better than assuming none. In–Zn and In–Ga–Zn oxides read 0.45 to 0.75, and no oxide of Hf or Zr could be checked. Other temperatures are nearly unchecked, and the cold values can be much lower still, as Si₃N₄'s was at 100 K.", "at_300_k_w_per_m_k": 0.684, "along_x_y_and_z_at_300_k_w_per_m_k": [0.672, 0.682, 0.697], "by_temperature_w_per_m_k": {"100 K": 0.399, "150 K": 0.52, "200 K": 0.599, "250 K": 0.65, "300 K": 0.684, "400 K": 0.723, "500 K": 0.744, "600 K": 0.756}}, "dielectric_response": {"method": "Perturbation theory in r²SCAN+rVV10 by our DFT code, on a shifted 2×2×2 mesh, with the ions' part from the harmonic modes at Γ. One soft mode can dominate that part in a cell.", "known_error": "These weren't themselves checked against measurements. In 356 oxide cells both constants were a median 2% above those of a method in VASP, whose static constant erred by about 25% against measured oxides. That one was 1.6 to 1.8 times too high for five of nine films with much La or Zr, and only 0.4 to 0.6 of the four highest measured constants, those of Nb₂O₅, SrTa₂O₆, LaLuO₃ and a bismuth borate.", "electronic_dielectric_constant": 4.2, "static_dielectric_constant": 25.0, "mean_born_charges_e": {"Hf": 4.78, "La": 4.07, "O": -2.63, "Ta": 5.7}}, "notes_on_the_results": {"remarks": ["2 of the 6 melts showed Bragg peaks at first, and ended amorphous only when cooled again, faster."]}, "run_times": ["r²SCAN+rVV10 relaxation, perturbation theory with a field and Allen–Feldman sums in our DFT code (102 atoms): 967 s on 16 vCPUs (AMD EPYC)."]}